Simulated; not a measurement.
{"formula": "BaHgS2", "space_group": "Pmc2_1", "property": "relaxed structure and ground state", "method": {"name": "PBE", "program": "dft", "in_general": "The crystal is relaxed with density functional theory in a plane-wave PAW code, using PBE, a GGA functional, with spin. DFT starts from a learned potential's guess (PET-MAD or PET-OMat) where that lies near the starting structure, and from the starting structure too where the guess goes far. A few collinear magnetic orders are tried wherever a moment survives, and the relaxation keeps the starting symmetry unless such an order lowers it. All this is at 0 K, for perfectly ordered crystals, without zero-point energy, spin–orbit coupling, a Hubbard U or long-range dispersion forces."}, "values": {"volume_Å3_per_atom": 28.91, "density_g_per_cm3": 5.77, "formation_energy_eV_per_atom": -1.195, "band_gap_eV": 1.2, "least_direct_gap_eV": 1.25, "magnetic_order": "none"}, "structure": {"cell": {"a": 4.269, "b": 14.577, "c": 7.435}, "sites": [["Ba", "2a", 0, 0.1012, 0], ["Ba", "2a", 0, 0.3897, 0.3283], ["Hg", "2b", 0.5, 0.1418, 0.5042], ["Hg", "2b", 0.5, 0.3538, 0.8436], ["S", "2a", 0, 0.2217, 0.615], ["S", "2b", 0.5, 0.0167, 0.2756], ["S", "2b", 0.5, 0.2629, 0.1073], ["S", "2b", 0.5, 0.4688, 0.6189]], "relaxed_in": "PBE", "starting_structure": "a measured one from the Crystallography Open Database", "before_relaxation": {"space_group": "Pmc2_1", "cell": {"a": 4.217, "b": 14.409, "c": 7.335}, "sites": [["Ba", "2a", 0, 0.102, 0], ["Ba", "2a", 0, 0.391, 0.3233], ["Hg", "2b", 0.5, 0.1409, 0.5019], ["Hg", "2b", 0.5, 0.351, 0.8359], ["S", "2a", 0, 0.222, 0.6129], ["S", "2b", 0.5, 0.0164, 0.2757], ["S", "2b", 0.5, 0.2628, 0.1047], ["S", "2b", 0.5, 0.4682, 0.6138]]}}, "measured": ["Measured at an unlisted temperature: a = 4.217 Å, b = 14.409 Å and c = 7.335 Å (Wu et al., Inorganic Chemistry, 2015; COD 4342638). The relaxed volume is 3.8% larger. In the measured cell, the relaxed fractional coordinates put every atom within 0.06 Å of its measured place."], "notes_on_the_results": {"notes": ["Relaxed BaHgS₂: space group Pmc2_1, 16 atoms in the primitive cell, 28.91 Å³ per atom, 5.77 g/cm³", "Neighbours: Ba1 has 7 S at 3.20 to 3.36 Å. Ba2 has 7 S (3 at 3.25, 2 at 3.27 and 2 at 3.35 Å). Hg1 has 4 S (1 at 2.49, 2 at 2.57 and 1 at 3.07 Å) [HgS₄, with angles of 84, 98, 112 and 123°; 1 more S at 3.44 Å]. Hg2 has 2 S at 2.37 Å (169° apart) [3 more S at 3.30 to 3.34 Å]. S1 has 2 Hg at 2.57 Å (112° apart) and 2 Ba at 3.25 and 3.36 Å. S2 has 2 Hg at 2.49 and 3.07 Å and 4 Ba (2 at 3.20 and 2 at 3.21 Å). S3 and S4 have 1 Hg at 2.37 Å and 4 Ba at 3.25 to 3.35 Å. The shortest Hg–Hg distance is 3.99 Å.", "Formation energy: −1.195 eV per atom, from bcc Ba (space group Im-3m), bcc Hg (space group Im-3m; PBE puts this form 12 meV per atom lower than α-Hg) and orthorhombic S₈ (space group Fddd).", "Magnetism: no moments survive from a start with parallel spins.", "Band gap (PBE): 1.20 eV, indirect, from a point near k = (0.05, 0, 0) to the zone-boundary point k = (0, 0.5, 0). At their nearest, the two edges' k-points lie 0.23 Å⁻¹ apart. The least direct gap is 1.25 eV, at the zone-boundary point k = (0, 0.5, 0). Here k is in the reciprocal axes of the conventional cell."]}, "run_times": {"this_calculation": ["PBE single point, 2 runs (16 atoms): 17 s (24 k-points, spin-polarised) and 19 s (80 k-points) on 4 vCPUs (AMD EPYC).", "PBE relaxation (16 atoms, 24 k-points, 5 steps): 19 s on 4 vCPUs (AMD EPYC).", "PBE single point with band energies, 3 runs (16 atoms, 24 k-points): from 11 s (bands at 8 k-points) to 25 s (bands at 44 k-points) on 4 vCPUs (AMD EPYC), summing to 47 s.", "Together these used 6.8 vCPU-minutes."]}}